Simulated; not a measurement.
{"formula": "Li3TaO4", "space_group": "C2/c", "property": "shifts of the vibrations at Γ with pressure", "method": {"name": "harmonic modes at Γ, from force constants by perturbation theory in r²SCAN, in cells with 2% less and more volume, with the shape and atoms relaxed", "program": "The DFT code, with our own scripts for the modes and their slopes", "known_error": "In our tests on 14 insulators without moments, half of 62 measured slopes, all under 10 cm⁻¹ per GPa, were met within 0.4, and nine in ten within 1.1."}, "notes": ["A Grüneisen parameter is −d ln ν/d ln V, and a slope is that times the frequency over the bulk modulus, both at zero pressure and 0 K.", "In our tests, two codes' Grüneisen parameters differed by up to 0.15 for lines above 170 cm⁻¹, and mostly by up to 0.4 for those from 90 to 150, and none under 90 was compared. For a line near 90 cm⁻¹ that pressure softens fast, they were −5.9 and −4.4.", "Polar modes are taken at their transverse frequencies.", "The cell's angles change too, so the axes' changes needn't add up to the volume's.", "The values leave out spin–orbit coupling.", "The remaining notes are on the crystal's structure and ground state.", "In a wide-gap oxide of Ti, V, Nb, Ta, Mo or W, the gap in r²SCAN is typically 0 to 15% below the measured edge of absorption, by our tests."], "values": {"highest_mode_slope_cm-1_per_GPa": 4.3, "highest_mode_gruneisen_parameter": 0.54, "least_gruneisen_parameter_of_modes_from_50_cm-1": 0.49, "modes": [{"frequency_cm-1": 100, "symmetry": "Ag", "allowed_in": "Raman", "gruneisen_parameter": 1.1, "slope_cm-1_per_GPa": 1.1, "kinetic_energy_and_motion": "Ta 91%"}, {"frequency_cm-1": 100, "symmetry": "Bg", "allowed_in": "Raman", "gruneisen_parameter": 1.2, "slope_cm-1_per_GPa": 1.2, "kinetic_energy_and_motion": "Ta 83%"}, {"frequency_cm-1": 103, "symmetry": "Au", "allowed_in": "infrared", "gruneisen_parameter": 1.1, "slope_cm-1_per_GPa": 1.1, "kinetic_energy_and_motion": "Ta 88%"}, {"frequency_cm-1": 106, "symmetry": "Bu", "allowed_in": "infrared", "gruneisen_parameter": 0.7, "slope_cm-1_per_GPa": 0.7, "kinetic_energy_and_motion": "Ta 85%"}, {"frequency_cm-1": 119, "symmetry": "Bg", "allowed_in": "Raman", "gruneisen_parameter": 0.8, "slope_cm-1_per_GPa": 0.9, "kinetic_energy_and_motion": "Ta 92%"}, {"frequency_cm-1": 142, "symmetry": "Ag", "allowed_in": "Raman", "gruneisen_parameter": 1.2, "slope_cm-1_per_GPa": 1.7, "kinetic_energy_and_motion": "Ta 84%"}, {"frequency_cm-1": 166, "symmetry": "Bg", "allowed_in": "Raman", "gruneisen_parameter": 1.0, "slope_cm-1_per_GPa": 1.6, "kinetic_energy_and_motion": "Ta 82%"}, {"frequency_cm-1": 166, "symmetry": "Au", "allowed_in": "infrared", "gruneisen_parameter": 0.9, "slope_cm-1_per_GPa": 1.4, "kinetic_energy_and_motion": "Ta 83%"}, {"frequency_cm-1": 184, "symmetry": "Ag", "allowed_in": "Raman", "gruneisen_parameter": 1.09, "slope_cm-1_per_GPa": 2.0, "kinetic_energy_and_motion": "Ta 75%"}, {"frequency_cm-1": 196, "symmetry": "Bu", "allowed_in": "infrared", "gruneisen_parameter": 2.8, "slope_cm-1_per_GPa": 5.4, "kinetic_energy_and_motion": "Li 72%, O 19%"}, {"frequency_cm-1": 209, "symmetry": "Bg", "allowed_in": "Raman", "gruneisen_parameter": 3.04, "slope_cm-1_per_GPa": 6.3, "kinetic_energy_and_motion": "Li 68%, O 30%"}, {"frequency_cm-1": 211, "symmetry": "Au", "allowed_in": "infrared", "gruneisen_parameter": 2.77, "slope_cm-1_per_GPa": 5.8, "kinetic_energy_and_motion": "O 51%, Li 43%"}, {"frequency_cm-1": 214, "symmetry": "Ag", "allowed_in": "Raman", "gruneisen_parameter": 2.44, "slope_cm-1_per_GPa": 5.2, "kinetic_energy_and_motion": "O 75%, Li 19%"}, {"frequency_cm-1": 217, "symmetry": "Bu", "allowed_in": "infrared", "gruneisen_parameter": 2.05, "slope_cm-1_per_GPa": 4.4, "kinetic_energy_and_motion": "Li 49%, O 39%"}, {"frequency_cm-1": 223, "symmetry": "Bu", "allowed_in": "infrared", "gruneisen_parameter": 2.29, "slope_cm-1_per_GPa": 5.0, "kinetic_energy_and_motion": "O 48%, Li 47%"}, {"frequency_cm-1": 229, "symmetry": "Bg", "allowed_in": "Raman", "gruneisen_parameter": 2.57, "slope_cm-1_per_GPa": 5.8, "kinetic_energy_and_motion": "O 61%, Li 37%"}, {"frequency_cm-1": 235, "symmetry": "Au", "allowed_in": "infrared", "gruneisen_parameter": 2.95, "slope_cm-1_per_GPa": 6.8, "kinetic_energy_and_motion": "Li 72%, O 26%"}, {"frequency_cm-1": 244, "symmetry": "Bu", "allowed_in": "infrared", "gruneisen_parameter": 2.31, "slope_cm-1_per_GPa": 5.6, "kinetic_energy_and_motion": "Li 54%, O 45%"}, {"frequency_cm-1": 246, "symmetry": "Au", "allowed_in": "infrared", "gruneisen_parameter": 2.82, "slope_cm-1_per_GPa": 6.9, "kinetic_energy_and_motion": "Li 63%, O 36%"}, {"frequency_cm-1": 247, "symmetry": "Bg", "allowed_in": "Raman", "gruneisen_parameter": 2.76, "slope_cm-1_per_GPa": 6.8, "kinetic_energy_and_motion": "Li 81%, O 18%"}, {"frequency_cm-1": 250, "symmetry": "Bu", "allowed_in": "infrared", "gruneisen_parameter": 2.0, "slope_cm-1_per_GPa": 5.0, "kinetic_energy_and_motion": "O 52%, Li 45%"}, {"frequency_cm-1": 251, "symmetry": "Bg", "allowed_in": "Raman", "gruneisen_parameter": 1.47, "slope_cm-1_per_GPa": 3.7, "kinetic_energy_and_motion": "O 80%, Li 19%"}, {"frequency_cm-1": 252, "symmetry": "Ag", "allowed_in": "Raman", "gruneisen_parameter": 2.95, "slope_cm-1_per_GPa": 7.4, "kinetic_energy_and_motion": "Li 78%, O 21%"}, {"frequency_cm-1": 252, "symmetry": "Au", "allowed_in": "infrared", "gruneisen_parameter": 1.78, "slope_cm-1_per_GPa": 4.5, "kinetic_energy_and_motion": "Li 62%, O 36%"}, {"frequency_cm-1": 262, "symmetry": "Ag", "allowed_in": "Raman", "gruneisen_parameter": 2.21, "slope_cm-1_per_GPa": 5.7, "kinetic_energy_and_motion": "Li 54%, O 45%"}, {"frequency_cm-1": 269, "symmetry": "Ag", "allowed_in": "Raman", "gruneisen_parameter": 1.91, "slope_cm-1_per_GPa": 5.1, "kinetic_energy_and_motion": "Li 54%, O 42%"}, {"frequency_cm-1": 270, "symmetry": "Bu", "allowed_in": "infrared", "gruneisen_parameter": 2.7, "slope_cm-1_per_GPa": 7.2, "kinetic_energy_and_motion": "Li 66%, O 32%"}, {"frequency_cm-1": 272, "symmetry": "Bg", "allowed_in": "Raman", "gruneisen_parameter": 2.26, "slope_cm-1_per_GPa": 6.1, "kinetic_energy_and_motion": "Li 75%, O 24%"}, {"frequency_cm-1": 274, "symmetry": "Au", "allowed_in": "infrared", "gruneisen_parameter": 1.83, "slope_cm-1_per_GPa": 5.0, "kinetic_energy_and_motion": "O 85%"}, {"frequency_cm-1": 278, "symmetry": "Au", "allowed_in": "infrared", "gruneisen_parameter": 1.7, "slope_cm-1_per_GPa": 4.7, "kinetic_energy_and_motion": "O 57%, Li 33%"}, {"frequency_cm-1": 281, "symmetry": "Bg", "allowed_in": "Raman", "gruneisen_parameter": 2.3, "slope_cm-1_per_GPa": 6.4, "kinetic_energy_and_motion": "O 62%, Li 37%"}, {"frequency_cm-1": 281, "symmetry": "Bu", "allowed_in": "infrared", "gruneisen_parameter": 1.42, "slope_cm-1_per_GPa": 4.0, "kinetic_energy_and_motion": "O 61%, Li 32%"}, {"frequency_cm-1": 285, "symmetry": "Ag", "allowed_in": "Raman", "gruneisen_parameter": 2.6, "slope_cm-1_per_GPa": 7.3, "kinetic_energy_and_motion": "Li 70%, O 29%"}, {"frequency_cm-1": 292, "symmetry": "Bu", "allowed_in": "infrared", "gruneisen_parameter": 2.13, "slope_cm-1_per_GPa": 6.2, "kinetic_energy_and_motion": "O 61%, Li 37%"}, {"frequency_cm-1": 294, "symmetry": "Bg", "allowed_in": "Raman", "gruneisen_parameter": 2.14, "slope_cm-1_per_GPa": 6.2, "kinetic_energy_and_motion": "O 58%, Li 41%"}, {"frequency_cm-1": 296, "symmetry": "Ag", "allowed_in": "Raman", "gruneisen_parameter": 2.01, "slope_cm-1_per_GPa": 5.9, "kinetic_energy_and_motion": "O 55%, Li 42%"}, {"frequency_cm-1": 301, "symmetry": "Bu", "allowed_in": "infrared", "gruneisen_parameter": 1.87, "slope_cm-1_per_GPa": 5.6, "kinetic_energy_and_motion": "O 66%, Li 33%"}, {"frequency_cm-1": 308, "symmetry": "Au", "allowed_in": "infrared", "gruneisen_parameter": 1.68, "slope_cm-1_per_GPa": 5.1, "kinetic_energy_and_motion": "O 58%, Li 41%"}, {"frequency_cm-1": 312, "symmetry": "Ag", "allowed_in": "Raman", "gruneisen_parameter": 2.12, "slope_cm-1_per_GPa": 6.5, "kinetic_energy_and_motion": "O 80%, Li 19%"}, {"frequency_cm-1": 313, "symmetry": "Bg", "allowed_in": "Raman", "gruneisen_parameter": 1.59, "slope_cm-1_per_GPa": 4.9, "kinetic_energy_and_motion": "O 73%, Li 26%"}, {"frequency_cm-1": 320, "symmetry": "Au", "allowed_in": "infrared", "gruneisen_parameter": 2.55, "slope_cm-1_per_GPa": 8.1, "kinetic_energy_and_motion": "Li 55%, O 44%"}, {"frequency_cm-1": 327, "symmetry": "Bg", "allowed_in": "Raman", "gruneisen_parameter": 1.97, "slope_cm-1_per_GPa": 6.4, "kinetic_energy_and_motion": "Li 56%, O 44%"}, {"frequency_cm-1": 335, "symmetry": "Bu", "allowed_in": "infrared", "gruneisen_parameter": 2.46, "slope_cm-1_per_GPa": 8.2, "kinetic_energy_and_motion": "Li 72%, O 28%"}, {"frequency_cm-1": 338, "symmetry": "Ag", "allowed_in": "Raman", "gruneisen_parameter": 1.53, "slope_cm-1_per_GPa": 5.1, "kinetic_energy_and_motion": "O 62%, Li 37%"}, {"frequency_cm-1": 339, "symmetry": "Au", "allowed_in": "infrared", "gruneisen_parameter": 1.84, "slope_cm-1_per_GPa": 6.2, "kinetic_energy_and_motion": "Li 61%, O 38%"}, {"frequency_cm-1": 349, "symmetry": "Bg", "allowed_in": "Raman", "gruneisen_parameter": 1.92, "slope_cm-1_per_GPa": 6.6, "kinetic_energy_and_motion": "Li 71%, O 29%"}, {"frequency_cm-1": 355, "symmetry": "Au", "allowed_in": "infrared", "gruneisen_parameter": 1.84, "slope_cm-1_per_GPa": 6.4, "kinetic_energy_and_motion": "Li 70%, O 30%"}, {"frequency_cm-1": 361, "symmetry": "Ag", "allowed_in": "Raman", "gruneisen_parameter": 1.63, "slope_cm-1_per_GPa": 5.8, "kinetic_energy_and_motion": "Li 60%, O 40%"}, {"frequency_cm-1": 367, "symmetry": "Bu", "allowed_in": "infrared", "gruneisen_parameter": 1.6, "slope_cm-1_per_GPa": 5.8, "kinetic_energy_and_motion": "Li 64%, O 35%"}, {"frequency_cm-1": 368, "symmetry": "Ag", "allowed_in": "Raman", "gruneisen_parameter": 1.63, "slope_cm-1_per_GPa": 5.9, "kinetic_energy_and_motion": "Li 66%, O 31%"}, {"frequency_cm-1": 372, "symmetry": "Bu", "allowed_in": "infrared", "gruneisen_parameter": 1.32, "slope_cm-1_per_GPa": 4.9, "kinetic_energy_and_motion": "O 65%, Li 35%"}, {"frequency_cm-1": 374, "symmetry": "Bg", "allowed_in": "Raman", "gruneisen_parameter": 2.02, "slope_cm-1_per_GPa": 7.5, "kinetic_energy_and_motion": "Li 74%, O 26%"}, {"frequency_cm-1": 378, "symmetry": "Au", "allowed_in": "infrared", "gruneisen_parameter": 1.5, "slope_cm-1_per_GPa": 5.6, "kinetic_energy_and_motion": "Li 74%, O 25%"}, {"frequency_cm-1": 384, "symmetry": "Bu", "allowed_in": "infrared", "gruneisen_parameter": 1.61, "slope_cm-1_per_GPa": 6.1, "kinetic_energy_and_motion": "Li 55%, O 44%"}, {"frequency_cm-1": 390, "symmetry": "Ag", "allowed_in": "Raman", "gruneisen_parameter": 1.31, "slope_cm-1_per_GPa": 5.1, "kinetic_energy_and_motion": "Li 74%, O 25%"}, {"frequency_cm-1": 391, "symmetry": "Bg", "allowed_in": "Raman", "gruneisen_parameter": 1.31, "slope_cm-1_per_GPa": 5.1, "kinetic_energy_and_motion": "Li 75%, O 25%"}, {"frequency_cm-1": 402, "symmetry": "Ag", "allowed_in": "Raman", "gruneisen_parameter": 1.69, "slope_cm-1_per_GPa": 6.7, "kinetic_energy_and_motion": "Li 61%, O 36%"}, {"frequency_cm-1": 405, "symmetry": "Au", "allowed_in": "infrared", "gruneisen_parameter": 1.53, "slope_cm-1_per_GPa": 6.1, "kinetic_energy_and_motion": "Li 80%, O 18%"}, {"frequency_cm-1": 410, "symmetry": "Bu", "allowed_in": "infrared", "gruneisen_parameter": 0.92, "slope_cm-1_per_GPa": 3.7, "kinetic_energy_and_motion": "O 53%, Li 41%"}, {"frequency_cm-1": 414, "symmetry": "Bg", "allowed_in": "Raman", "gruneisen_parameter": 1.02, "slope_cm-1_per_GPa": 4.2, "kinetic_energy_and_motion": "O 58%, Li 41%"}, {"frequency_cm-1": 426, "symmetry": "Bu", "allowed_in": "infrared", "gruneisen_parameter": 1.38, "slope_cm-1_per_GPa": 5.8, "kinetic_energy_and_motion": "Li 57%, O 40%"}, {"frequency_cm-1": 426, "symmetry": "Au", "allowed_in": "infrared", "gruneisen_parameter": 0.9, "slope_cm-1_per_GPa": 3.8, "kinetic_energy_and_motion": "O 83%, Li 15%"}, {"frequency_cm-1": 439, "symmetry": "Bg", "allowed_in": "Raman", "gruneisen_parameter": 0.72, "slope_cm-1_per_GPa": 3.1, "kinetic_energy_and_motion": "O 75%, Li 21%"}, {"frequency_cm-1": 446, "symmetry": "Bg", "allowed_in": "Raman", "gruneisen_parameter": 1.41, "slope_cm-1_per_GPa": 6.2, "kinetic_energy_and_motion": "Li 65%, O 32%"}, {"frequency_cm-1": 447, "symmetry": "Au", "allowed_in": "infrared", "gruneisen_parameter": 1.4, "slope_cm-1_per_GPa": 6.2, "kinetic_energy_and_motion": "Li 67%, O 30%"}, {"frequency_cm-1": 455, "symmetry": "Ag", "allowed_in": "Raman", "gruneisen_parameter": 1.43, "slope_cm-1_per_GPa": 6.5, "kinetic_energy_and_motion": "Li 76%, O 21%"}, {"frequency_cm-1": 459, "symmetry": "Bu", "allowed_in": "infrared", "gruneisen_parameter": 1.07, "slope_cm-1_per_GPa": 4.9, "kinetic_energy_and_motion": "O 52%, Li 47%"}, {"frequency_cm-1": 461, "symmetry": "Ag", "allowed_in": "Raman", "gruneisen_parameter": 0.79, "slope_cm-1_per_GPa": 3.6, "kinetic_energy_and_motion": "Li 79%, O 21%"}, {"frequency_cm-1": 465, "symmetry": "Au", "allowed_in": "infrared", "gruneisen_parameter": 0.7, "slope_cm-1_per_GPa": 3.2, "kinetic_energy_and_motion": "O 68%, Li 29%"}, {"frequency_cm-1": 477, "symmetry": "Ag", "allowed_in": "Raman", "gruneisen_parameter": 0.92, "slope_cm-1_per_GPa": 4.4, "kinetic_energy_and_motion": "O 61%, Li 37%"}, {"frequency_cm-1": 493, "symmetry": "Bg", "allowed_in": "Raman", "gruneisen_parameter": 0.6, "slope_cm-1_per_GPa": 2.9, "kinetic_energy_and_motion": "O 90%; stretches Ta–O"}, {"frequency_cm-1": 499, "symmetry": "Ag", "allowed_in": "Raman", "gruneisen_parameter": 0.6, "slope_cm-1_per_GPa": 3.0, "kinetic_energy_and_motion": "O 81%, Li 18%; stretches Ta–O"}, {"frequency_cm-1": 510, "symmetry": "Au", "allowed_in": "infrared", "gruneisen_parameter": 0.75, "slope_cm-1_per_GPa": 3.8, "kinetic_energy_and_motion": "O 58%, Li 41%"}, {"frequency_cm-1": 514, "symmetry": "Bg", "allowed_in": "Raman", "gruneisen_parameter": 0.89, "slope_cm-1_per_GPa": 4.5, "kinetic_energy_and_motion": "Li 55%, O 42%"}, {"frequency_cm-1": 527, "symmetry": "Ag", "allowed_in": "Raman", "gruneisen_parameter": 0.49, "slope_cm-1_per_GPa": 2.5, "kinetic_energy_and_motion": "O 83%, Li 17%; stretches Ta–O"}, {"frequency_cm-1": 529, "symmetry": "Au", "allowed_in": "infrared", "gruneisen_parameter": 0.62, "slope_cm-1_per_GPa": 3.2, "kinetic_energy_and_motion": "O 67%, Li 32%; stretches Ta–O"}, {"frequency_cm-1": 537, "symmetry": "Bu", "allowed_in": "infrared", "gruneisen_parameter": 0.82, "slope_cm-1_per_GPa": 4.3, "kinetic_energy_and_motion": "Li 48%, O 48%"}, {"frequency_cm-1": 545, "symmetry": "Bu", "allowed_in": "infrared", "gruneisen_parameter": 0.84, "slope_cm-1_per_GPa": 4.5, "kinetic_energy_and_motion": "O 83%; stretches Ta–O"}, {"frequency_cm-1": 595, "symmetry": "Bg", "allowed_in": "Raman", "gruneisen_parameter": 0.61, "slope_cm-1_per_GPa": 3.6, "kinetic_energy_and_motion": "O 82%; stretches Ta–O"}, {"frequency_cm-1": 598, "symmetry": "Au", "allowed_in": "infrared", "gruneisen_parameter": 0.56, "slope_cm-1_per_GPa": 3.3, "kinetic_energy_and_motion": "O 83%; stretches Ta–O"}, {"frequency_cm-1": 600, "symmetry": "Bu", "allowed_in": "infrared", "gruneisen_parameter": 0.71, "slope_cm-1_per_GPa": 4.2, "kinetic_energy_and_motion": "O 87%; stretches Ta–O"}, {"frequency_cm-1": 607, "symmetry": "Ag", "allowed_in": "Raman", "gruneisen_parameter": 0.6, "slope_cm-1_per_GPa": 3.6, "kinetic_energy_and_motion": "O 95%; stretches Ta–O"}, {"frequency_cm-1": 633, "symmetry": "Ag", "allowed_in": "Raman", "gruneisen_parameter": 0.52, "slope_cm-1_per_GPa": 3.2, "kinetic_energy_and_motion": "O 93%; stretches Ta–O"}, {"frequency_cm-1": 673, "symmetry": "Bg", "allowed_in": "Raman", "gruneisen_parameter": 0.72, "slope_cm-1_per_GPa": 4.8, "kinetic_energy_and_motion": "O 82%; stretches Ta–O"}, {"frequency_cm-1": 676, "symmetry": "Au", "allowed_in": "infrared", "gruneisen_parameter": 0.71, "slope_cm-1_per_GPa": 4.7, "kinetic_energy_and_motion": "O 81%; stretches Ta–O"}, {"frequency_cm-1": 694, "symmetry": "Bu", "allowed_in": "infrared", "gruneisen_parameter": 0.63, "slope_cm-1_per_GPa": 4.3, "kinetic_energy_and_motion": "O 83%; stretches Ta–O"}, {"frequency_cm-1": 703, "symmetry": "Ag", "allowed_in": "Raman", "gruneisen_parameter": 0.64, "slope_cm-1_per_GPa": 4.4, "kinetic_energy_and_motion": "O 85%; stretches Ta–O"}, {"frequency_cm-1": 708, "symmetry": "Bg", "allowed_in": "Raman", "gruneisen_parameter": 0.54, "slope_cm-1_per_GPa": 3.8, "kinetic_energy_and_motion": "O 87%; stretches Ta–O"}, {"frequency_cm-1": 709, "symmetry": "Au", "allowed_in": "infrared", "gruneisen_parameter": 0.51, "slope_cm-1_per_GPa": 3.6, "kinetic_energy_and_motion": "O 87%; stretches Ta–O"}, {"frequency_cm-1": 783, "symmetry": "Bu", "allowed_in": "infrared", "gruneisen_parameter": 0.55, "slope_cm-1_per_GPa": 4.2, "kinetic_energy_and_motion": "O 99%; stretches Ta–O"}, {"frequency_cm-1": 794, "symmetry": "Bg", "allowed_in": "Raman", "gruneisen_parameter": 0.54, "slope_cm-1_per_GPa": 4.3, "kinetic_energy_and_motion": "O 95%; stretches Ta–O"}, {"frequency_cm-1": 800, "symmetry": "Au", "allowed_in": "infrared", "gruneisen_parameter": 0.55, "slope_cm-1_per_GPa": 4.3, "kinetic_energy_and_motion": "O 96%; stretches Ta–O"}, {"frequency_cm-1": 809, "symmetry": "Ag", "allowed_in": "Raman", "gruneisen_parameter": 0.54, "slope_cm-1_per_GPa": 4.3, "kinetic_energy_and_motion": "O 94%; stretches Ta–O"}], "bulk_modulus_GPa": 101, "percent_change_of_axes_for_1_percent_of_volume": {"a": 0.37, "b": 0.37, "c": 0.25}}, "structure": {"cell": {"a": 8.478, "b": 8.494, "c": 9.28, "beta": 117.06}, "sites": [["Li", "8f", 0.0413, 0.1023, 0.1251], ["Li", "8f", 0.1809, 0.3767, 0.3637], ["Li", "8f", 0.1869, 0.1186, 0.8862], ["Ta", "8f", 0.0796, 0.3583, 0.6248], ["O", "8f", 0.0578, 0.3904, 0.1126], ["O", "8f", 0.0606, 0.1372, 0.6179], ["O", "8f", 0.1657, 0.3762, 0.8625], ["O", "8f", 0.1956, 0.1249, 0.3678]], "relaxed_in": "r²SCAN", "starting_structure": "a measured one from the Crystallography Open Database"}, "ground_state": {"method": "r²SCAN", "program": "dft", "energy_above_hull_meV_per_atom": 0, "magnetic_order": "none"}, "notes_on_the_results": {"notes": ["A separate calculation of its harmonic spectrum, by frozen waves, found no imaginary mode at its own wavevectors."]}, "run_times": {"this_property": ["r²SCAN relaxation in a fixed cell, 7 runs (32 atoms, 144 k-points): from 18 s (1 step) to 35 s (6 steps) on 16 vCPUs (AMD EPYC), summing to 3.2 min.", "r²SCAN DFPT Γ-point phonons with their ground state, 3 runs (32 atoms, 32 k-points): 37 to 46 s each on 16 vCPUs (AMD EPYC), summing to 2.1 min.", "Together these used 85 vCPU-minutes."]}}